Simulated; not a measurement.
{"formula": "Bi2Pt2O7", "space_group": "Fd-3m", "property": "point defect", "of": {"defect": "F on O's site", "site": ["O", "8a", 0.125, 0.125, 0.125]}, "method": {"name": "HSE06 supercell at one k-point, with the atoms held where r²SCAN left them after a search in PBEsol, and corrected for its size", "program": "VASP 6.6.1, with our DFT code for the band gap and the permittivities, and pydefect 0.10.1 for the correction"}, "notes": ["Only the nearest neighbours are listed, so longer bonds may be left out.", "The remaining notes are on the crystal's structure and ground state.", "The ground state's two gaps alone don't show whether spin–orbit coupling has inverted the bands.", "With spin–orbit coupling a gap in r²SCAN is usually too narrow, unless the bands are inverted, so it needn't be nearer the real one than the gap without."], "caution": "Some of these results are doubtful; see the notes after them.", "values": {"host_band_gap_eV": 2.09, "stable_charges": [1, 0], "further_charges_may_be_stable": true, "transition_levels": [{"charges": "+1/0", "above_valence_band_eV": 1.81, "below_conduction_band_eV": 0.28}]}, "structure": {"origin_choice": 2, "cell": {"a": 10.423}, "sites": [["Bi", "16c", 0, 0, 0], ["Pt", "16d", 0.5, 0.5, 0.5], ["O", "8a", 0.125, 0.125, 0.125], ["O", "48f", 0.4183, 0.125, 0.125]], "relaxed_in": "r²SCAN", "starting_structure": "a calculated one from the Materials Project"}, "ground_state": {"method": "r²SCAN", "program": "our DFT code", "energy_above_hull_meV_per_atom": 11, "magnetic_order": "none"}, "notes_on_the_results": {"notes": ["Charges from +1 to −1 were calculated, in a supercell of 88 atoms whose images lie 10.4 Å apart. There, at one mean-value k-point, away from Γ, VASP relaxed eleven defect structures with PBEsol, and then, with r²SCAN, the best at each charge that the defect held. A relaxation stops, often at its first step in the second functional, once it is predicted to gain under 4 meV more in the first or 8 meV in the second, and that gain is counted. One that runs out of steps may have up to 50 meV left. The size correction (after Kumagai and Oba) uses a static permittivity of 34. Of two sites it is on the one that is lowest at a charge of +1, by 0.69 eV in PBEsol. Its other charges were started only there, and on another site its levels may differ.", "VASP then ran HSE06 on two of the defect's structures and on the perfect cell, with the atoms held. Those are the states that were stable in r²SCAN or might become so, and the hybrid hasn't tested any other charge. The valence-band top is the perfect cell's highest level, moved by r²SCAN's step from its k-point to the true top, and the gap of 2.1 eV is HSE06's by our DFT code. These values leave out spin–orbit coupling, which narrows the ground state's gap by 0.25 eV.", "As the Fermi level rises through the gap, the defect's charge goes from +1 to 0. (+1/0) lies 1.81 eV above the valence-band top and 0.28 eV below the conduction-band bottom. No negative state was found to be stable in the gap (but no starting structure put a second electron into the first one's distortion).", "Counting from the valence-band top, the study from r²SCAN's energies, in the same gap, has (+1/0) at 1.89 eV. That study's energy at a charge of 0 isn't plain r²SCAN's, whose self-interaction tends to spread a carrier. The trapped electron's energy is taken from its orbital, as calculated in the same structure without that carrier. Not all of that study's levels are settled.", "At a charge of +1, it has 4 Bi at 2.33 Å, where O had 4 Bi at 2.26 Å. At a charge of 0, with one unpaired electron and 56% of the atoms' spin on one Pt, it has 4 Bi at 2.33 Å, where O had 4 Bi at 2.26 Å.", "At a charge of −1 the extra electrons spread widely from each of the search's usual starting structures that settled in PBEsol, whose conduction band lies too low. So four distorted starting structures were relaxed again at a k-point where that band lies 0.08 eV higher. None gave a settled structure with those electrons localised in the gap. A DX centre isn't ruled out.", "The remaining notes are on the crystal's structure and ground state.", "In our tests on compounds of Rh, Ir, Pd, Pt or Au with oxygen or a halogen, so narrow a gap in r²SCAN was typically 45 to 65% narrower than HSE06's, which may itself be too wide."], "on_the_method": {"known_error": "Twenty donors' levels were 0.13 eV from measured ones on average, but the eight deeper than 0.1 eV were 0.3 off and the worst 1.2."}}, "run_times": {"this_property": ["Our DFT code, HSE06 single point (22 atoms, 4×4×4 k-mesh): 23 s on 16 vCPUs (AMD EPYC).", "Our DFT code, r²SCAN single point with band energies (22 atoms, 4×4×4 k-mesh, bands at 4 k-points): 14 s on 4 vCPUs (Intel Xeon).", "Our DFT code, r²SCAN DFPT Γ-point phonons, permittivity and Born charges with their ground state (22 atoms, 5×5×5 k-mesh, further k-points of its own for the field's response): 86 s on 16 vCPUs (AMD EPYC).", "Our DFT code, r²SCAN DFPT Γ-point phonons with their ground state (22 atoms, 7×7×7 k-mesh): 2.9 min on 16 vCPUs (AMD EPYC).", "pydefect, finite-size charge corrections, 14 runs: 2 to 3 s each on 4 vCPUs (AMD EPYC), summing to 31 s.", "Its runs, timed or not, include those on the perfect crystal, and the semilocal search for the defect's structures."]}}